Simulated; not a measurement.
{"formula": "Ba4MgSi2N6", "space_group": "Fddd", "property": "point defect", "of": {"defect": "Al on Mg's site"}, "method": {"name": "HSE06 supercell at one k-point, with the atoms held where r²SCAN left them after a search in PBEsol, and corrected for its size", "program": "VASP 6.6.1, with our DFT code for the band gap and the permittivities, and pydefect 0.10.1 for the correction", "known_error": "Twenty donors' levels were 0.13 eV from measured ones on average, but the eight deeper than 0.1 eV were 0.3 off and the worst 1.2."}, "notes": ["Charges from +1 to −1 were calculated, in a supercell of 78 atoms whose images lie 11.4 Å apart. There, at one mean-value k-point, away from Γ, VASP relaxed nine defect structures with PBEsol, and then, with r²SCAN, the best at each charge that the defect held. A relaxation stops, often at its first step in the second functional, once it is predicted to gain under 4 meV more in the first or 8 meV in the second, and that gain is counted. One that runs out of steps may have up to 50 meV left. The size correction (after Kumagai and Oba) uses a static permittivity of 19 to 26 by axis.", "Only the nearest neighbours are listed, so longer bonds may be left out.", "The remaining notes are on the crystal's structure and ground state.", "The gap in r²SCAN is typically 20 to 30% too narrow, by our tests."], "caution": "Some of these results are doubtful; see the notes after them.", "values": {"host_band_gap_eV": 2.56, "stable_charges": null, "transition_levels": [{"charges": "+1/-1", "above_valence_band_eV": null, "below_conduction_band_eV": null}]}, "structure": {"origin_choice": 2, "cell": {"a": 7.89, "b": 11.363, "c": 20.414}, "sites": [["Ba", "16g", 0.125, 0.125, 0.2938], ["Ba", "16g", 0.125, 0.125, 0.4749], ["Mg", "8a", 0.125, 0.125, 0.125], ["Si", "16e", 0.4671, 0.125, 0.125], ["N", "16f", 0.125, 0.5099, 0.125], ["N", "32h", 0.0855, 0.3705, 0.4431]], "relaxed_in": "r²SCAN", "starting_structure": "a calculated one from the Materials Project"}, "ground_state": {"method": "r²SCAN", "program": "our DFT code", "energy_above_hull_meV_per_atom": 0, "magnetic_order": "none"}, "notes_on_the_results": {"notes": ["VASP then ran HSE06 on two of the defect's structures and on the perfect cell, with the atoms held. Those are the states that were stable in r²SCAN or might become so, and the hybrid hasn't tested any other charge. The valence-band top is the perfect cell's highest level, moved by r²SCAN's step from its k-point to the true top, and the gap of 2.6 eV is HSE06's by our DFT code.", "As the Fermi level rises through the gap, the defect's charge seems to go from +1 to −1. (+1/−1) isn't settled: at a charge of 0, the search for a trapped electron found only one that has at most a quarter of its orbital on any one atom, and whose depth this method can't give. Whatever that state's energy, the charges +1 and −1 cross 2.45 eV above the valence-band top and 0.11 eV below the conduction-band bottom, so the donor level is at least that deep. The charge of −1 may not be stable at all, since the state at a charge of 0 may lie lower.", "Counting from the valence-band top, the study from r²SCAN's energies, in the same gap, has (+1/−1) unsettled at 2.45 eV. Not all of that study's levels are settled.", "At a charge of +1, it has 4 N at 1.99 Å, where Mg had 4 N at 2.17 Å. At a charge of −1, it has 4 N at 2.08 to 2.16 Å, where Mg had 4 N at 2.17 Å, and lies 0.3 Å off the site.", "At a charge of −1 the extra electrons spread widely from each of the search's usual starting structures that settled in PBEsol, whose conduction band lies too low. So three distorted starting structures were relaxed again at a k-point where that band lies 0.31 eV higher. The lowest structure that kept those electrons localised was relaxed in r²SCAN at the usual k-point, and kept them there too.", "HSE06 often makes so wide a gap too narrow, by a few tenths of an eV or, in the widest, by over 2 eV, so levels may lie further from one edge or both than is given, and one just inside the true gap may be missed."]}, "run_times": {"this_property": ["Our DFT code, r²SCAN single point (26 atoms, 24 k-points): 19 s on 4 vCPUs (AMD EPYC).", "Our DFT code, HSE06 single point with band energies (26 atoms, 24 k-points, bands at 3 k-points): 3.1 min on 16 vCPUs (AMD EPYC).", "Our DFT code, r²SCAN single point with band energies (26 atoms, 63 k-points, bands at 4 k-points): 8 s on 16 vCPUs (AMD EPYC).", "Our DFT code, r²SCAN DFPT Γ-point phonons, permittivity and Born charges with their ground state (26 atoms, 45 k-points, further k-points of its own for the field's response): 74 s on 16 vCPUs (AMD EPYC).", "pydefect, finite-size charge corrections, 18 runs: 2 to 5 s each on 4 vCPUs (AMD EPYC), summing to 54 s.", "Its runs, timed or not, include those on the perfect crystal, and the semilocal search for the defect's structures."]}}